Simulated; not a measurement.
{"formula": "RbTlNpBr6", "space_group": "P-31c", "property": "a calculation that gave no result", "of": {"calculation": "an absorption spectrum", "settings": {"gap": "HSE06", "wavelength": 589, "thickness": 500}}, "method": {"name": "an absorption spectrum, for the crystal as relaxed in r²SCAN+rVV10", "program": "dft"}, "notes": ["The remaining notes are on the crystal's structure and ground state.", "A partly filled 5f shell has several states in r²SCAN, and a calculation can end in one that is up to 0.1 eV per atom above the lowest, with another gap and another ranking of the magnetic orders.", "The ground state's moments on neptunium are the spins alone, without the orbital moments that spin–orbit coupling brings. The real moments on neptunium, and their order, may be quite different, or they may vanish.", "The ground state leaves out spin–orbit coupling, which may narrow its gap.", "With moments on an open 5f shell, the gap in r²SCAN+rVV10 was typically one to two thirds of HSE06's in our tests, both without spin–orbit coupling, which may narrow them.", "r²SCAN+rVV10 can choose the wrong magnetic order, or give one to a crystal that really has none."], "caution": "The crystal's structure or ground state is in some doubt; see the notes after the results.", "structure": {"cell": {"a": 8.19, "c": 12.115}, "sites": [["Rb", "2c", "1/3", "2/3", 0.25], ["Tl", "2b", 0, 0, 0], ["Np", "2d", "2/3", "1/3", 0.25], ["Br", "12i", 0.0596, 0.3863, 0.6194]], "relaxed_in": "r²SCAN+rVV10", "starting_structure": "a calculated one from the Alexandria database"}, "ground_state": {"method": "r²SCAN+rVV10", "program": "dft", "energy_above_hull_meV_per_atom": 59, "magnetic_order": "ferromagnetic", "kind_of_order_is_decided_in_this_method": false}, "notes_on_the_results": {"notes": ["The electrons settled in another state when the spectrum was calculated.", "The remaining notes are on the crystal's structure and ground state.", "The magnetic order is undecided, since the lowest states are too close to rank with confidence. The spins lie 7.7 Å or more apart and hardly couple, so they would be paramagnetic at all but the lowest temperatures."]}, "run_times": {"this_calculation": ["r²SCAN+rVV10 single point with independent-particle optics (18 atoms, 60 k-points, 1 k-point for the optics, 63 empty bands, spin-polarised): 3.0 min on 16 vCPUs (Intel Xeon)."]}}